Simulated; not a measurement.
{"formula": "Ru4Ir5", "space_group": "I4/mmm", "property": "Bader charges", "method": {"name": "r²SCAN, with Bader's analysis of the density", "program": "our DFT code", "known_error": "In our tests on over 100 crystals, our DFT code's and VASP's mean charges of an element differed by 0.01 e in the median, and by about 0.3 e at most, in perchlorates, where our DFT code's match a calculation with all the electrons."}, "notes": ["A Bader charge is not an oxidation state: in a salt it's usually smaller, and in an alloy it also counts how the atoms share the space.", "Our own script averages the atoms' charges, and gives any maximum of the density on a bond between two like atoms of a non-metal or metalloid to those atoms.", "Electrons between the atoms, as in an electride, count as an atom's unless the density has a maximum there.", "The values leave out spin–orbit coupling."], "structure": {"cell": {"a": 8.096, "c": 3.813}, "sites": [["Ru", "8i", 0.3372, 0, 0], ["Ir", "2a", 0, 0, 0], ["Ir", "8h", 0.332, 0.332, 0]], "relaxed_in": "r²SCAN", "starting_structure": "a calculated one from the Alexandria database"}, "values": {"mean_charges_e": {"Ru": 0.24, "Ir": -0.19}, "mean_basin_volumes_Å3": {"Ru": 12.8, "Ir": 14.7}}, "ground_state": {"method": "r²SCAN", "program": "our DFT code", "energy_above_hull_meV_per_atom": 27, "magnetic_order": "none"}, "run_times": {"this_property": ["Our DFT code, r²SCAN single point with Bader charges (9 atoms, 648 k-points): 40 s on 4 vCPUs (Intel Xeon)."]}}